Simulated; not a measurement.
{"formula": "Li(NH3)B3H8", "space_group": "Cc", "property": "large polarons", "method": {"name": "r²SCAN+rVV10, by Fröhlich's model and Feynman's solution of it, from the band masses, the Born charges and the vibrations at Γ, with the response to a field in r²SCAN", "program": "dft", "known_error": "In our tests on six simple semiconductors and halides, the electrons' coupling lay within 20% of the value that follows from measurements in five (listed by Devreese, arXiv:cond-mat/0004497) and was half of it in CuCl (whose measured phonon we took from memory), and holes, edges of d or f bands and compounds of Pb, Bi or Po weren't tested."}, "notes": ["Masses are in electron masses, at the polar phonons' energy from each band edge, and α is the Fröhlich coupling. The model leaves out short-range forces, which can trap a carrier whatever its α.", "Here k is in the reciprocal vectors of the cell that is given.", "The remaining notes are on the crystal's structure and ground state.", "The gap in r²SCAN+rVV10 is typically 20 to 30% too narrow, by our tests."], "caution": "Some of these results are doubtful; see the notes after them.", "structure": {"cell": {"a": 8.288, "b": 8.709, "c": 7.927, "beta": 109.76}, "sites": [["Li", "4a", 0, 0.1104, 0], ["B", "4a", 0.0521, 0.2383, 0.6235], ["B", "4a", 0.1317, 0.0704, 0.7589], ["B", "4a", 0.4072, 0.4011, 0.1602], ["N", "4a", 0.477, 0.1698, 0.5581], ["H", "4a", 0.065, 0.2408, 0.4767], ["H", "4a", 0.067, 0.3591, 0.6999], ["H", "4a", -0.0022, 0.3496, 0.1901], ["H", "4a", 0.1864, 0.0414, 0.2055], ["H", "4a", 0.1858, 0.0771, 0.9204], ["H", "4a", 0.2177, 0.1772, 0.7226], ["H", "4a", 0.332, 0.5063, 0.5473], ["H", "4a", 0.3339, 0.382, 0.2667], ["H", "4a", 0.3604, 0.1234, 0.4909], ["H", "4a", 0.3703, 0.2771, 0.0727], ["H", "4a", 0.5637, 0.1026, 0.528]], "relaxed_in": "r²SCAN+rVV10", "starting_structure": "a measured one from the Crystallography Open Database"}, "values": {"electron_frohlich_coupling": 3.33, "electron_polaron_binding_meV": 122, "electron_polaron_mass_m_e": 2.1, "hole_frohlich_coupling": null, "hole_polaron_binding_meV": null, "hole_polaron_mass_m_e": null, "mean_longitudinal_polar_phonon_meV": 35}, "ground_state": {"method": "r²SCAN+rVV10", "program": "dft", "energy_above_hull_meV_per_atom": 78, "magnetic_order": "none"}, "notes_on_the_results": {"notes": ["ε∞ is 2.37 and ε₀ is too large to be sure of, and 1/ε∞ − 1/ε₀, as a mean over directions, is 0.150. The longitudinal polar modes that screen most lie between 7 and 128 meV. One mean stands for them only roughly.", "Electrons, at the zone-boundary point k = (0.5, 0.5, 0): the conductivity mass is 0.94, and α uses ⟨√m⟩² = 0.99. Summed over the polar modes, α is 3.33, and with a mean phonon of 35 meV the length √(ħ/2mω) is 10.5 Å. The polaron is bound by 122 meV, and its mass is 2.1. Another valley at the zone-boundary point k = (0.5, 0.5, −0.5), 0.10 eV further from the gap, is left out.", "Holes, at the zone-boundary point k = (0.5, 0.5, −0.5): the conductivity mass is 4.3, and α uses ⟨√m⟩² = 6.5. Summed over the polar modes, α is 8.36, and with a mean phonon of 37 meV the length √(ħ/2mω) is 4.0 Å. The polaron is bound by 384 meV, and its mass is 1800. With the band's anisotropy, the coupling is taken to add to the polaron's mass as α = 13.00 would in a round band. By direction and band, the masses run from about 2.0 to 78 or more, so one mass stands for them only roughly. The polaron's binding and mass are unsure, since so strongly coupled a carrier may well trap itself and hop, which a large polaron's model doesn't describe. None of these numbers for the holes counts as a value, since in r²SCAN+rVV10 another valley at a point near k = (0, 0.52, 0), or a flat stretch of the band, lies within 0.05 eV of their edge, and the model leaves that out.", "The lowest vibration at Γ, at 51 cm⁻¹, is too near zero to tell whether the crystal would distort.", "The remaining notes are on the crystal's structure and ground state.", "Its volume ends 11% smaller than in the measured structure from which it began. The calculation leaves out thermal and zero-point expansion."]}, "run_times": {"this_property": ["r²SCAN+rVV10 finite-difference Γ-point phonons with their ground state (32 atoms, 45 k-points): 2.5 min on 16 vCPUs (AMD EPYC).", "r²SCAN DFPT permittivity and Born charges with their ground state (32 atoms, 45 k-points, further k-points of its own for the field's response): 11 s on 16 vCPUs (AMD EPYC).", "r²SCAN+rVV10 single point with band energies, 7 runs (32 atoms, 45 k-points): from 5 s (bands at 15 k-points) to 17 s (bands at 189 k-points) on 16 vCPUs (AMD EPYC), summing to 64 s.", "Together these used 59 vCPU-minutes."]}}